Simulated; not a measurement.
{"formula": "Tm2Mn2O7", "space_group": "Fd-3m", "property": "infrared spectrum", "method": {"name": "r²SCAN+U (U = 1.7 eV on Mn), from the harmonic vibrations at Γ and the Born charges, with those charges from Berry phases, and with the electronic permittivity in HSE06", "program": "our DFT code", "known_error": "In our tests of r²SCAN on 200 measured infrared and Raman lines of 41 crystals, half of the frequencies were within 1.6% and nine in ten within 7%, soft ones worst, but no intensity was compared with a measurement; none of those tests used our PAW files with 4f in the core or was on a magnet."}, "notes": ["In our tests HSE06's electronic permittivity was 5% below the measured one in MnO, and 7 to 25% below PBEsol+U's in four oxides.", "By symmetry, the optical modes are A1g + Eg + 4T2g, seen in Raman spectra alone; 7T1u, seen in infrared spectra alone; and 3A2u + 3Eu + 2T1g + 4T2u, seen in neither.", "Only a few kinds of bond are examined in naming a mode's motion, so it may also stretch others.", "The lines are at their harmonic, transverse frequencies. Stability away from Γ wasn't calculated. Intensities are areas, averaged over directions and for a mole of the formula as it's written. A relative one has the largest as 100, and is null where symmetry forbids the line. Only the main shares of the kinetic energy are given.", "The remaining notes are on the crystal's structure and ground state.", "Tm is calculated as trivalent, with its 4f electrons held in the core, so their moment and levels are left out. Its PAW file is pslibrary's, regenerated with an added f projector that was set by agreement with VASP.", "Tm's empty 4f level may really lie below the conduction band, and narrow the gap.", "In our tests on oxides, the gap in r²SCAN with a U missed measured ones by 0.5 eV on average, and was about as often too wide as too narrow.", "r²SCAN+U can choose the wrong magnetic order, or give one to a crystal that really has none."], "structure": {"origin_choice": 2, "cell": {"a": 9.812}, "sites": [["Tm", "16c", 0, 0, 0], ["Mn", "16d", 0.5, 0.5, 0.5], ["O", "8a", 0.125, 0.125, 0.125], ["O", "48f", 0.4194, 0.125, 0.125]], "relaxed_in": "r²SCAN+U (U = 1.7 eV on Mn)", "starting_structure": "a calculated one from the Materials Project"}, "values": {"infrared_active_lines": 7, "strongest_line_cm-1": 451, "its_intensity_km_per_mol": 6800, "total_intensity_km_per_mol": 12152, "highest_polar_longitudinal_frequency_cm-1": 721, "lines": [{"frequency_cm-1": 53, "symmetry": "T2u", "relative_intensity": null, "raman_active": false, "kinetic_energy": "Tm 100%"}, {"frequency_cm-1": 99, "symmetry": "Eu", "relative_intensity": null, "raman_active": false, "kinetic_energy": "Tm 95%"}, {"frequency_cm-1": 127, "symmetry": "T1u", "relative_intensity": 9, "raman_active": false, "kinetic_energy": "Tm 52%, Mn 30%, O 18%"}, {"frequency_cm-1": 151, "symmetry": "T1u", "relative_intensity": 0, "raman_active": false, "kinetic_energy": "Tm 77%"}, {"frequency_cm-1": 240, "symmetry": "T2u", "relative_intensity": null, "raman_active": false, "kinetic_energy": "Mn 83%, O 17%"}, {"frequency_cm-1": 265, "symmetry": "A2u", "relative_intensity": null, "raman_active": false, "kinetic_energy": "Tm 91%"}, {"frequency_cm-1": 272, "symmetry": "Eu", "relative_intensity": null, "raman_active": false, "kinetic_energy": "O 55%, Mn 41%"}, {"frequency_cm-1": 283, "symmetry": "T1g", "relative_intensity": null, "raman_active": false, "kinetic_energy": "O 100%"}, {"frequency_cm-1": 298, "symmetry": "T1u", "relative_intensity": 8, "raman_active": false, "kinetic_energy": "O 59%, Mn 40%"}, {"frequency_cm-1": 346, "symmetry": "T2g", "relative_intensity": null, "raman_active": true, "kinetic_energy": "O 100%"}, {"frequency_cm-1": 355, "symmetry": "T2u", "relative_intensity": null, "raman_active": false, "kinetic_energy": "O 86%"}, {"frequency_cm-1": 361, "symmetry": "T1u", "relative_intensity": 2, "raman_active": false, "kinetic_energy": "O 63%, Mn 36%"}, {"frequency_cm-1": 374, "symmetry": "A2u", "relative_intensity": null, "raman_active": false, "kinetic_energy": "Mn 66%, O 26%", "motion": "stretches Mn–O"}, {"frequency_cm-1": 392, "symmetry": "Eg", "relative_intensity": null, "raman_active": true, "kinetic_energy": "O 100%"}, {"frequency_cm-1": 451, "symmetry": "T1u", "relative_intensity": 100, "raman_active": false, "kinetic_energy": "O 64%, Mn 31%"}, {"frequency_cm-1": 469, "symmetry": "T2g", "relative_intensity": null, "raman_active": true, "kinetic_energy": "O 100%"}, {"frequency_cm-1": 498, "symmetry": "A2u", "relative_intensity": null, "raman_active": false, "kinetic_energy": "O 69%, Mn 30%"}, {"frequency_cm-1": 500, "symmetry": "T1u", "relative_intensity": 27, "raman_active": false, "kinetic_energy": "O 83%", "motion": "stretches Mn–O"}, {"frequency_cm-1": 521, "symmetry": "A1g", "relative_intensity": null, "raman_active": true, "kinetic_energy": "O 100%"}, {"frequency_cm-1": 527, "symmetry": "Eu", "relative_intensity": null, "raman_active": false, "kinetic_energy": "Mn 55%, O 44%", "motion": "stretches Mn–O"}, {"frequency_cm-1": 572, "symmetry": "T1u", "relative_intensity": 33, "raman_active": false, "kinetic_energy": "O 83%, Mn 16%", "motion": "stretches Mn–O"}, {"frequency_cm-1": 596, "symmetry": "T1g", "relative_intensity": null, "raman_active": false, "kinetic_energy": "O 100%", "motion": "stretches Mn–O"}, {"frequency_cm-1": 616, "symmetry": "T2g", "relative_intensity": null, "raman_active": true, "kinetic_energy": "O 100%"}, {"frequency_cm-1": 632, "symmetry": "T2u", "relative_intensity": null, "raman_active": false, "kinetic_energy": "O 97%", "motion": "stretches Mn–O"}, {"frequency_cm-1": 728, "symmetry": "T2g", "relative_intensity": null, "raman_active": true, "kinetic_energy": "O 100%", "motion": "stretches Mn–O"}]}, "measured": ["The measured highest Raman-active phonon that isn't an LO mode is 597 cm⁻¹, by Raman scattering, on a powder (Karoblis et al., Inorganic Chemistry, 2023).", "A measured frequency includes anharmonicity, which a harmonic one leaves out, and a mode that the measurement doesn't see can lie higher."], "ground_state": {"method": "r²SCAN+U", "program": "our DFT code", "energy_above_hull_meV_per_atom": 0, "magnetic_order_without_4f_moments": "ferromagnetic"}, "notes_on_the_results": {"notes": ["The Born charges, as means over directions and each element's atoms, are 3.86 for Tm, 4.73 for Mn and −2.45 for O. A line's dipole needn't follow from the mean Born charges, since their principal values run from −4.08 to −1.46 for O. A flat surface's strongest phonon polariton, at which the permittivity is −1, lies at 695 cm⁻¹, and most of its motion is that of lines of higher frequency than the one at 451 cm⁻¹."]}, "run_times": {"this_property": ["Our DFT code, r²SCAN+U finite-difference Γ-point phonons with their ground state (22 atoms, 4×4×4 k-mesh, spin-polarised): 70 s on 16 vCPUs (AMD EPYC).", "Our DFT code, r²SCAN+U single point with Berry-phase polarisation (22 atoms, 5×5×5 k-mesh, spin-polarised): 22 s on 4 vCPUs (Intel Xeon).", "Our DFT code, r²SCAN+U single point with Berry-phase polarisation, 6 runs (22 atoms, 5×5×5 k-mesh, spin-polarised): 14 to 87 s each on 16 vCPUs, summing to 3.7 min.", "Our DFT code, HSE06 single point (22 atoms, 3×3×3 k-mesh, spin-polarised): 1.7 min on 16 vCPUs (Intel Xeon).", "Our DFT code, HSE06 DFPT permittivity and Born charges with their ground state (22 atoms, 3×3×3 k-mesh, 6×6×6 k-mesh for the field's response in a reduced basis, 2×2×2 k-mesh for the exact exchange in that response, spin-polarised): 12 min on 32 vCPUs (Intel Xeon).", "Together these used 8.4 vCPU-hours."]}}